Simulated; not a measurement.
{"formula": "Rb2Cu2ZrSe4", "space_group": "C2/m", "property": "electric field gradients and quadrupole couplings", "method": {"name": "r²SCAN+rVV10", "program": "dft", "known_error": "In our tests on 74 crystals, 83 quadrupole couplings of various elements lay typically 10% from the measured ones, and within 25% four times in five, though small ones can be far off."}, "notes": ["The gradients are for atoms at rest. Vzz is the tensor's principal value of largest size. A coupling is the size of eQVzz/h, for the isotope's tabulated quadrupole moment Q (Stone, IAEA, INDC(NDS)-0833, 2021). A site's number counts its element's sites in the structure's order.", "The remaining notes are on the crystal's structure and ground state.", "r²SCAN+rVV10 puts Cu's and Ag's filled d levels too high, so such a compound's gap is typically 0.6 to 1.1 eV too narrow, and can close."], "caution": "Some of these results are doubtful; see the notes after them.", "values": {"sites": {"Rb": {"Vzz_1e21_V_per_m2": -4.23, "asymmetry": 0.04, "isotope": "87Rb", "quadrupole_coupling_size_MHz": 13.6, "highest_NQR_line_MHz": 6.82}, "Cu": {"Vzz_1e21_V_per_m2": 1.42, "asymmetry": 0.81, "Vzz_axis": "at 25° to its shortest bond (to Se)", "isotope": "63Cu", "quadrupole_coupling_size_MHz": 7.55, "highest_NQR_line_MHz": 4.17}, "Zr": {"Vzz_1e21_V_per_m2": -3.91, "asymmetry": 0.32, "isotope": "91Zr", "quadrupole_coupling_size_MHz": 16.6, "highest_NQR_line_MHz": 4.9}, "Se1": {"Vzz_1e21_V_per_m2": 6.58, "asymmetry": 0.95}, "Se2": {"Vzz_1e21_V_per_m2": -3.63, "asymmetry": 0.69}}}, "structure": {"cell": {"a": 14.515, "b": 3.957, "c": 7.975, "beta": 108.38}, "sites": [["Rb", "4i", 0.1354, 0, 0.5615], ["Cu", "4i", 0.3188, 0, 0.0137], ["Zr", "2a", 0, 0, 0], ["Se", "4i", 0.1941, 0, 0.1738], ["Se", "4i", 0.4817, 0, 0.2238]], "relaxed_in": "r²SCAN+rVV10", "starting_structure": "a calculated one from the Alexandria database"}, "ground_state": {"method": "r²SCAN+rVV10", "program": "dft", "energy_above_hull_meV_per_atom": 0, "magnetic_order": "none"}, "notes_on_the_results": {"notes": ["By Löwdin's projections, Cu's d orbitals hold 9.80 electrons, and dxy + dx²−y² − (dxz + dyz)/2 − dz² is +0.02, with z along the axis of Vzz. These counts move charge from anions to cations, so they compare only between sites with like neighbours, and to about 0.03 electron. A positive imbalance makes Vzz more positive, but uneven p orbitals, which aren't counted, often outweigh it.", "At Rb, Zr, Se1 and Se2, a coarser mesh of k-points may change the gradient by up to a quarter, or by 0.04 × 10²¹ V/m² where it is small.", "Where the asymmetry is near 1, Vzz's sign and axis say little."]}, "run_times": {"this_property": ["r²SCAN+rVV10 single point with electric field gradients, 2 runs (9 atoms): 31 s (864 k-points) and 1.7 min (2,112 k-points) on 16 vCPUs (Intel Xeon).", "r²SCAN+rVV10 single point (9 atoms, 480 k-points): 24 s on 16 vCPUs (Intel Xeon).", "Together these used 42 vCPU-minutes."]}}